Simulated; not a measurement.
{"fragment": "CH2CHCC", "formula": "C4H3", "face": "IrAl(110)", "about": "Part of a network of reactions for the thermal atomic layer deposition of IrAl on itself. The slab was cut from the crystal at rev-vdW-DF2's lattice (a = 3.006 Å), and is 6.5 Å thick, with its lowest 50% of atoms held and Al and Ir outermost. In rev-vdW-DF2 it had the lowest surface energy, by only 1 to 3%, of 8 endings of 5 low-index faces that aren't polar, each in its smallest cell, at chemical potentials midway between those of the film's equilibria with its two neighbouring solids. In rev-vdW-DF2's tests of this slab with Cl, CO and an adatom, a finer k-mesh than the energies' moved an energy of adsorption by up to 0.04 eV (2.2%), a wider cell (where the site was the same) by 0.02 eV (1.0%), and more held layers by 0.08 eV (4.1%), where the percentages are of those energies' mean size.", "method": "Plane-wave PAW DFT. rev-vdW-DF2 made the structures and vibrations, from starts that learned potentials proposed, and r²SCAN+rVV10, optB88-vdW and RPBE are single points on those structures. optB88-vdW is close kin to rev-vdW-DF2, so their agreement shows little, and RPBE has no dispersion, so it binds large fragments too weakly. A star marks what is adsorbed. Each fragment is alone in its cell on a clean face, where a film that grows is crowded and rough. Energies are electronic, with no zero-point energy unless they say so. The slab is Al32Ir32, with its lowest 32 atoms held, in a cell of 1.02 nm² by 25 Å, with a dipole correction. Its k-mesh is 2×2 shifted for structures and 3×3 for energies, which are extrapolated from a Gaussian smearing of 0.2 eV. Each energy had a search for lower electronic states. rev-vdW-DF2's also tested for a magnet, and the other methods have spin only where it found one. Free molecules and solids were relaxed in rev-vdW-DF2 too, in cells and meshes of their own, and each method has one cutoff for them and the slab. Atoms count as bonded within 1.22 times the sum of their covalent radii plus 0.1 Å, and hollows of different stacking aren't told apart. Wavenumbers are with the slab held still, so by the reduced mass the stretch of a bond to one of its atoms is too low, by up to about half where that atom is much the lighter.", "search": "The learned potential PET-MAD relaxed 112 starts, which were made by docking it at random sites. It then tried 64 changes to the lowest. Another learned potential relaxed 144 more starts. DFT relaxed 5 of the proposed structures.", "known_errors": ["Against 9 binding energies of H, O and small molecules on Ru, Rh and Ir, derived from measurements, the mean absolute error was 0.33 eV (29% of the mean size) in rev-vdW-DF2, 0.49 (43%) in r²SCAN+rVV10, 0.33 (29%) in optB88-vdW and 0.29 (25%) in RPBE. In rev-vdW-DF2, all of them were too strong. RPBE's error is mostly that of NH₃ and two alkanes, which it binds too weakly or not at all. In rev-vdW-DF2, 7 differences between them of over 0.2 eV (0.61 on average) were 25% off, and 100% had the right sign. So rev-vdW-DF2 missed our pass mark (0.2 eV and 25%, with differences under 50% off and 85% right in sign). Trends between faces are barely tested. No measured case had a halogen, a precursor or a large ligand, or was on Mo or a compound.", "A random 75 early fragments were searched again, about three times as hard and from another seed. In rev-vdW-DF2 that found a state over 0.1 eV lower (3% of a mean formation energy) in 6 of them, by at most 0.8 eV. The larger ones among them had had about 50 to 65 starts on PET-MAD, where later ones have 112."], "first_starts_that_became_something_else_on_PET-MAD": {"cyclo[CCCH2CH]*": 1, "CHCH2CC*": 1}, "formation_energy_eV": {"reaction": "4 CH4(g) → CH2CHCC* + 6.5 H2(g)", "rev-vdW-DF2": 5.15, "r²SCAN+rVV10": 5.55, "optB88-vdW": 5.28, "RPBE": 6.47, "range": "1.32 eV, 24% of their mean size (0.40 eV without RPBE)", "signs": "agree"}, "in_rev-vdW-DF2": {"bonded": "C to 2 Al and 1 Ir (×2); C to 1 Ir (×2)", "bonds_to_the_slab_Å": {"C1–Ir(s)": [1.96], "C1–Al(s)": [2.18, 2.29], "C2–Ir(s)": [2.2], "C2–Al(s)": [2.29, 2.47], "C3–Ir(s)": [2.21], "C5–Ir(s)": [2.2]}, "own_bonds_Å": {"C1–C2": 1.32, "C2–C3": 1.43, "C3–H4": 1.09, "C3–C5": 1.51, "C5–H6": 1.1, "C5–H7": 1.1}, "bader_charge_e": -1.16, "bader_charges_e": {"C1": -0.59, "C2": -0.53, "C3": -0.01, "H4": 0.07, "C5": -0.11, "H6": 0.01, "H7": 0.02}, "work_function_eV": {"clean": 5.22, "with_it": 4.73}, "d_band_centre_of_the_bonded_atoms_when_clean_eV": -1.69, "largest_move_of_a_slab_atom_Å": 0.27, "wavenumbers_cm-1": "144 205 282 325 377 411 464 500 542 691 811 879 1006 1043 1077 1250 1404 1614 2949 3004 3035", "poses_and_their_eV_above_it_on_the_structures_mesh": [["C to 2 Al and 1 Ir (×2); C to 1 Ir (×2)", 0.0], ["C to 1 Al and 2 Ir; C to 1 Ir", 0.03], ["C to 1 Al and 2 Ir; C to 1 Al and 1 Ir (×2); C to 1 Ir", 0.08], ["C to 2 Al and 1 Ir; C to 2 Al; C to 1 Ir (×2)", 0.14], ["C to 2 Al and 1 Ir; C to 1 Al and 1 Ir (×2); C to 1 Ir", 0.27]], "structure_Å": "C1 0.00 0.00 1.17; C2 -1.12 0.66 1.41; C3 -2.41 0.96 1.95; H4 -2.49 1.77 2.69; C5 -3.42 -0.16 1.98; H6 -4.32 0.16 2.52; H7 -3.02 -1.06 2.48; Al(s) 0.43 1.87 -0.08; Al(s) -1.43 -0.94 -0.19; Ir(s) 1.23 -0.74 -0.16; Ir(s) -2.30 1.70 -0.13; Ir(s) -3.95 -0.66 -0.10"}, "run_times": ["a search for a fragment's poses with the learned potential PET-MAD (71 atoms): 246 s on 16 vCPUs (AMD EPYC).", "relaxations with a learned potential, and not DFT (71 atoms): 17 s on one shared H100.", "rev-vdW-DF2 relaxation of a slab, 6 runs (64 to 71 atoms): 18 to 155 s each on 16 vCPUs (AMD EPYC, Intel Xeon).", "rev-vdW-DF2 single point on a slab, with a search for lower electronic states, 4 runs (64 to 71 atoms): 13 to 485 s each on 16 vCPUs (AMD EPYC, Intel Xeon).", "r²SCAN+rVV10 single point on a slab, with a search for lower electronic states, 2 runs (64 to 71 atoms): 79 to 92 s each on 16 vCPUs (AMD EPYC).", "optB88-vdW single point on a slab, with a search for lower electronic states, 2 runs (64 to 71 atoms): 30 to 35 s each on 16 vCPUs (AMD EPYC).", "RPBE single point on a slab, with a search for lower electronic states, 2 runs (64 to 71 atoms): 19 to 30 s each on 16 vCPUs (AMD EPYC).", "rev-vdW-DF2 force constants of an adsorbate by finite differences in the DFT code, 2 runs (71 atoms): 263 to 325 s each on 16 vCPUs (AMD EPYC, Intel Xeon)."]}